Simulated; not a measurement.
{"formula": "Cu7P12S9Cl7", "space_group": "P6_3mc", "property": "spin–orbit splittings at the band edges", "method": {"name": "r²SCAN with spin–orbit coupling", "program": "dft", "known_error": "In our tests on 11 semiconductors with no atom heavier than tellurium, r²SCAN's split-off energies were typically 5% under the measured ones (in Carrier and Wei, arXiv:cond-mat/0403409), while its gaps are usually too narrow, and its spin splittings have had only one test against measurement (Sakano et al., arXiv:1205.3005)."}, "notes": ["The bands, and so the gap, were made self-consistent with spin–orbit coupling, with no atom moved.", "Coordinates of k are in the reciprocal axes of the conventional cell.", "The remaining notes are on the crystal's structure and ground state.", "r²SCAN binds monovalent Cu in halides too weakly against divalent Cu and the metal, by 0.3 to 0.5 eV for each Cu atom in our tests against measurement. So it makes the real CuCl, CuBr and CuI unstable, and halides with less Cu too stable.", "r²SCAN puts Cu's and Ag's filled d levels too high, so such a compound's gap is typically 0.6 to 1.1 eV too narrow, and can close."], "values": {"r²SCAN_gap_without_the_coupling_eV": 1.7, "r²SCAN_gap_with_the_coupling_eV": 1.69, "valence_top_at": "Γ", "conduction_bottom_at": "near k = (0, 0, 0.46)", "valence_spin_splitting_meV": 0, "valence_spin_splitting_coefficient_α_eV_Å": "under 0.05", "conduction_spin_splitting_meV": 0}, "structure": {"cell": {"a": 16.599, "c": 6.252}, "sites": [["Cu", "2b", "1/3", "2/3", 0], ["Cu", "6c", 0.0788, 0.9212, 0.0458], ["Cu", "6c", 0.4552, 0.5448, 0.5525], ["P", "6c", 0.1488, 0.8512, 0.1593], ["P", "6c", 0.2605, 0.7395, 0.135], ["P", "12d", 0.1675, 0.4751, 0.4238], ["S", "6c", 0.2031, 0.7969, 0.9318], ["S", "12d", 0.0702, 0.3373, 0.3515], ["Cl", "2b", "1/3", "2/3", 0.6389], ["Cl", "6c", 0.0733, 0.9267, 0.6732], ["Cl", "6c", 0.4697, 0.5303, 0.9144]], "relaxed_in": "r²SCAN", "starting_structure": "a calculated one from the Materials Project"}, "ground_state": {"method": "r²SCAN", "program": "dft", "energy_above_hull_meV_per_atom": 1, "magnetic_order": "none"}, "notes_on_the_results": {"notes": ["Without the coupling, neither edge is a threefold level that lies clear of the other bands, so no split-off energy is given.", "Spins at the valence edge: the band's two branches lie within 1 meV of each other. Near Γ they have no splitting that is linear in k, or one with a coefficient under 0.05 eV Å. The fit gives about 0.046, which is too small to be resolved here.", "Spins at the conduction edge: the band's two branches lie within 1 meV of each other. The edge lies 0.042 Å⁻¹ from A, where time reversal makes them meet, and 7.9 meV lower than the band there. That is more than the splitting, so the edge has been moved by something else, and no linear coefficient describes it."]}, "run_times": {"this_property": ["r²SCAN+SOC single point with band energies (70 atoms, 16 k-points, with a search for the band edges over many further k-points): 8.2 min on 16 vCPUs (AMD EPYC)."]}}